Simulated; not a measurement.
{"formula": "Sr2In2O5", "space_group": "C2/m", "property": "Seebeck coefficient against doping and temperature", "of": {"carriers": "holes"}, "method": {"name": "Boltzmann equation at a constant relaxation time, on HSE06's bands with spin–orbit coupling, as our own script fitted them to its levels and r²SCAN's", "program": "The DFT code and BoltzTraP2 26.3.1", "known_error": "In our only tests with gaps over 1 eV in r²SCAN, on three oxides and TiCoSb, whose gaps reach 2.2 eV, it fell short of all 14 measured coefficients, typically by a third."}, "notes": ["BoltzTraP2 interpolated the bands from 363 k-points that symmetry leaves distinct, and misses further points near the edges by about 1 meV.", "Each mass is that of one parabolic band with as many holes and the same conductivity or Seebeck coefficient.", "The values without an axis are for grains of all orientations side by side. In so low a symmetry the axes are the conductivity's principal ones, which are found anew at each doping and temperature.", "While one sign of carrier conducts, the coefficient depends on how the relaxation time changes with energy, and not on its length. The second set of values has scattering in proportion to the density of states, which in doped crystals missed measurements by more, nearly always falling short, and sometimes had the wrong sign.", "Doping only moves the Fermi level in the static crystal's bands, which is crude at 10²¹ per cm³. Phonon drag and polarons are left out, and whether the crystal can be so doped or so heated isn't calculated.", "The remaining notes are on the crystal's structure and ground state.", "The gap of an oxide of Zn, Cd, In or tetravalent Sn in r²SCAN is often half the real one."], "caution": "Some of these results are doubtful; see the notes after them.", "structure": {"cell": {"a": 11.621, "b": 4.124, "c": 6.694, "beta": 123.84}, "sites": [["Sr", "4i", 0.3756, 0, 0.7252], ["In", "4i", 0.1117, 0, 0.8079], ["O", "2a", 0, 0, 0], ["O", "4i", 0.122, 0, 0.4998], ["O", "4i", 0.3497, 0, 0.0836]], "relaxed_in": "r²SCAN", "starting_structure": "a calculated one from the Alexandria database"}, "values": {"net_doping_per_cm3": [1e+18, 1e+19, 1e+20, 1e+21], "seebeck_coefficient_microvolt_per_K": {"300 K": [652, 454, 258, 93], "600 K": [737, 538, 341, 157], "900 K": [781, 583, 385, 192]}, "seebeck_coefficient_with_scattering_by_density_of_states_microvolt_per_K": {"300 K": [620, 422, 226, 45], "600 K": [688, 489, 292, 104], "900 K": [732, 534, 336, 144]}, "seebeck_coefficient_by_axis_microvolt_per_K": {"best conducting": {"300 K": [653, 454, 258, 93], "600 K": [735, 537, 340, 154], "900 K": [778, 580, 382, 188]}, "second": {"300 K": [649, 451, 253, 84], "600 K": [730, 532, 335, 152], "900 K": [778, 579, 382, 190]}, "third": {"300 K": [664, 466, 274, 134], "600 K": [775, 577, 380, 191], "900 K": [815, 616, 418, 222]}}, "conductivity_over_relaxation_time_1e18_per_ohm_m_s": {"300 K": [0.018, 0.18, 1.7, 15], "600 K": [0.015, 0.15, 1.5, 13], "900 K": [0.012, 0.12, 1.2, 11]}, "conductivity_over_relaxation_time_by_axis_1e18_per_ohm_m_s": {"best conducting": {"300 K": [0.032, 0.32, 3.1, 28], "600 K": [0.027, 0.27, 2.7, 24], "900 K": [0.022, 0.22, 2.2, 20]}, "second": {"300 K": [0.017, 0.17, 1.7, 14], "600 K": [0.014, 0.14, 1.4, 12], "900 K": [0.011, 0.11, 1.1, 10]}, "third": {"300 K": [0.0033, 0.033, 0.32, 3.5], "600 K": [0.0035, 0.035, 0.35, 3.7], "900 K": [0.0035, 0.035, 0.35, 3.4]}}, "fermi_level_below_the_valence_band_top_eV": {"300 K": [-0.14, -0.08, -0.02, 0.09], "600 K": [-0.33, -0.21, -0.09, 0.06], "900 K": [-0.54, -0.37, -0.18, 0.01]}, "conductivity_mass_in_electron_masses": {"300 K": [1.6, 1.6, 1.6, 1.9], "600 K": [1.9, 1.9, 1.9, 2.1], "900 K": [2.3, 2.3, 2.3, 2.5]}, "seebeck_mass_in_electron_masses": {"300 K": [3.4, 3.4, 3.4, 3.3], "600 K": [3.3, 3.3, 3.3, 3.3], "900 K": [3.1, 3.1, 3.1, 3.0]}, "highest_power_factor_over_relaxation_time_1e10_W_per_m_K2_s": {"300 K": 14, "600 K": 33, "900 K": 42}, "doping_at_that_power_factor_per_cm3": {"300 K": 4e+20, "600 K": 9e+20, "900 K": 1e+21}, "seebeck_coefficient_at_that_power_factor_microvolt_per_K": {"300 K": 151, "600 K": 162, "900 K": 192}, "gap_of_these_bands_eV": 3.03}, "ground_state": {"method": "r²SCAN", "program": "dft", "energy_above_hull_meV_per_atom": 87, "magnetic_order": "none"}, "notes_on_the_results": {"notes": ["The bands are r²SCAN's, corrected by a fit to HSE06's own levels at 59 k-points. Near the edges the fit misses a point that is left out of it by about 2 meV, on average.", "The bands have a gap of 3.03 eV, against a gap of 2.22 eV in r²SCAN with spin–orbit coupling.", "Within 0.3 eV of their top, the valence bands have maxima at the zone-boundary point k = (0.5, 0.5, −0.5) (one valley), at the zone-boundary point k = (0, 0, 0.5) (one valley, 0.08 eV lower) and at a point near k = (0.99, 0.4, 0) (2 valleys, 0.15 eV lower). Here k is in the reciprocal axes of the conventional cell. Valleys with a barrier of under 15 meV between them count as one.", "The highest power factor is sought among the dopings of 10¹⁷ to 10²¹ per cm³ that give the coefficient the carriers' own sign, and leave the Fermi level within 0.5 eV of the gap. At 900 K it is still rising at one of those limits.", "The remaining notes are on the crystal's structure and ground state.", "Another structure of this formula, a measured one (COD 2002271) in space group Ima2, lies 41 meV per atom below the crystal."]}, "run_times": {"this_property": ["r²SCAN+SOC single point with band energies, 6 runs (9 atoms, 72 k-points): from 11 s (bands at 13 k-points) to 27 s (bands at 123 k-points) on 16 vCPUs (Intel Xeon), summing to 1.8 min.", "Gaussian-process model of a hybrid's correction to the bands, 3 runs: 2 s each on 4 vCPUs (AMD EPYC), summing to 6 s.", "HSE06+SOC single point with band energies, 2 runs (9 atoms, 36 k-points, light settings): 80 s (bands at 20 k-points) and 88 s (bands at 26 k-points) on 16 vCPUs (Intel Xeon).", "BoltzTraP2, band interpolation and Boltzmann transport (9 atoms, 8 bands, 363 irreducible k-points): 9 s on 4 vCPUs (AMD EPYC).", "BoltzTraP2, band interpolation and search for valleys (9 atoms, 8 bands, 363 irreducible k-points): 5 s on 4 vCPUs (AMD EPYC).", "Together these used 74 vCPU-minutes."]}}